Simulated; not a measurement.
{"material": "amorphous SiO₂/largely crystalline HfO₂ with an oxide layer of 50% Gd and 50% P", "family": "dipole layers between amorphous silica and largely crystalline hafnia", "design": {"dopant": "P", "codopant": "Gd", "share": 50}, "added_cations_1e14_per_cm2": {"Gd": 3.63, "P": 3.63}, "method": "Learned potentials made this structure. NEP89 quenched the two films, and PET-MAD relaxed them, and then, with every mass set to 25 u, melted the middle of the stack at 5000 K, held it at 3200 K for 4.5 ps, cooled it to 1400 K in 9 ps and then to 100 K, and relaxed it. r²SCAN in VASP at 420 eV (PAW, Γ point, dipole correction) then relaxed it for up to 12 steps, towards 0.12 eV/Å. Atoms tagged 0 stayed where the potentials put them, and those tagged 2 moved as one body. A threshold shift is the vacuum step of a blank, which is the same stack with a layer of HfO₂, less this stack's. The learned potential is poor for open 4f shells, so it melted Y in place of Gd, and only the DFT relaxation tells the two apart. There Gd is trivalent, with its 4f electrons held in the core, so their levels are left out of the gap. In trials with P alone, no chain of bonds joined the silica to the hafnia in 3 of 16 cells. The shift of such a cell is that of two separate faces with the oxide between them, and not of a bonded gate stack. Our DFT code has no PAW file of Eu, Gd or Yb with 4f in the core, so VASP calculated these cells. The undoped ones are our DFT code's.", "check_against_measurements": "This method missed its check: for six elements, differences between mean shifts were 0.32 V off, where 0.25 was allowed and predicting no change gives 0.44. That supports a large change's direction, and not its size. The other quantities are unchecked. Measured with Gd alone, in other stacks: about −0.35 V from a cap of unknown dose, though +0.11 V without the gate's silicon overlayer (Caraveo-Frescas et al., Applied Physics Letters, 2012). No measured shift was compared for P.", "limits": "There is no silicon channel, gate metal or fixed charge, and the layer was put at the interface by hand. The potentials have no explicit long-range electrostatics. PET-MAD's energies favour large dipoles more than r²SCAN's do, so it probably exaggerates differences between layers. The slab's free faces can set its gap. The melt's height is fixed by an assumed volume for each oxide, which the added thickness mostly repeats.", "note": "This is one small glass. Its step scatters from glass to glass by 0.6 to 1.2 V, depending on the layer, so only the mean of many is a prediction. A state's shares are of its weight inside VASP's PAW spheres, and another division would give other shares.", "zero_of_the_shifts": "The blank only adds HfO₂ to HfO₂, which should shift nothing, yet its vacuum step lies 0.26 ± 0.05 V from that of the stack with no layer, for an unknown cause. So the zero of these shifts is unsure by about that much, and those from the blank were mostly more negative than the measured ones.", "threshold_shift_of_all_cells_V": {"mean": -0.364, "standard_error": 0.089, "cells": 127, "mean_from_the_stack_with_no_layer": -0.092}, "r2SCAN": {"vacuum_step_hafnia_less_silica_eV": -2.062, "slab_gap_eV": 3.733, "highest_filled_state_shares": {"Si": 0.01, "O": 0.97, "Hf": 0.0, "Gd": 0.02, "P": 0.0}, "lowest_empty_state_shares": {"Si": 0.0, "O": 0.15, "Hf": 0.84, "Gd": 0.0, "P": 0.0}, "threshold_shift_V": -0.03, "largest_force_left_eV_per_angstrom": 1.139, "dopants": {"Gd": {"effective_coordination_number": 5.02, "oxygen_bond_angstrom": 2.282, "share_of_its_oxygens_on_Si": 0.41, "share_of_its_oxygens_on_Hf": 0.41}, "P": {"effective_coordination_number": 3.89, "oxygen_bond_angstrom": 1.54, "share_of_its_oxygens_on_Si": 0.06, "share_of_its_oxygens_on_Hf": 0.56}}, "Si_O_Si_bridges": 43, "oxygens_on_one_Si": 10, "O_O_bonds": 0}, "structure_from_the_learned_potentials": {"cell_angstrom": [10.5, 10.5, 30.0], "elements": "Si O Si Si Si O O O O Si O O Si O O O O O Si O O Si O O Si Si O Si O Si O O O O Si O O Si O Si O O O Si Si O Si Si Si O Si O O O Si O O O O O O O O Si O O O O O Si O O O Hf Hf Hf Hf Hf Hf O Hf O Hf O O O O O Hf Hf O O O O Hf O O O Hf O O O O O Hf O O O O Hf Hf Hf Hf O O O O O O O O Hf O Hf O O O Hf O O O O Hf O O O O Hf O Hf O O Hf O O Gd O O O Gd P Gd O O O O O P O O P O O P O O O Gd", "tags": "111101100011101111100011001001100010010001111001001111000110010000110111121221211111212122211222211112121211212212112211112112211122112222221222111111111111111111111111", "positions_angstrom": [[9.787, 6.817, 12.02], [3.473, 9.473, 16.029], [7.254, 8.49, 12.027], [2.718, 7.956, 9.419], [8.864, 7.868, 6.462], [0.466, 3.764, 14.189], [2.33, 7.817, 10.98], [5.533, 2.681, 6.799], [7.373, 4.471, 6.159], [2.384, 2.802, 9.014], [3.42, 3.364, 12.369], [9.215, 3.95, 10.306], [4.351, 4.642, 11.982], [10.433, 10.126, 8.69], [5.304, 0.279, 10.662], [9.172, 1.387, 9.937], [9.707, 7.11, 10.378], [3.246, 1.642, 9.783], [8.277, 7.362, 9.538], [9.747, 3.645, 5.51], [7.304, 3.575, 8.603], [9.928, 2.061, 5.89], [5.715, 4.498, 12.905], [0.744, 7.096, 12.785], [4.35, 5.27, 8.919], [6.373, 3.944, 7.309], [3.353, 9.444, 9.378], [0.784, 9.171, 7.678], [3.167, 4.187, 8.8], [2.389, 7.188, 12.463], [9.59, 5.276, 12.43], [6.188, 0.344, 5.78], [8.029, 0.079, 7.626], [1.421, 7.861, 8.363], [9.734, 3.828, 13.161], [2.064, 2.247, 7.551], [4.922, 0.519, 8.133], [6.634, 3.238, 13.38], [10.311, 8.581, 6.541], [8.949, 4.845, 6.292], [3.718, 6.763, 8.998], [2.82, 7.972, 13.816], [8.64, 7.807, 12.582], [8.436, 4.585, 9.1], [4.178, 0.335, 9.533], [1.906, 10.106, 6.994], [2.13, 1.106, 6.418], [10.068, 2.616, 10.528], [5.07, 1.144, 6.633], [5.334, 5.141, 7.65], [5.921, 0.542, 12.136], [5.948, 7.88, 12.7], [5.261, 2.602, 17.152], [7.623, 5.886, 9.554], [7.746, 10.481, 6.02], [3.649, 1.097, 5.834], [9.071, 6.394, 5.786], [4.884, 4.902, 10.442], [9.518, 3.332, 16.776], [9.815, 1.931, 7.519], [0.899, 1.515, 5.419], [7.263, 6.223, 15.783], [9.45, 4.824, 7.849], [9.256, 0.728, 8.458], [8.181, 7.773, 7.946], [7.981, 8.925, 5.58], [3.34, 5.879, 12.391], [6.434, 2.074, 12.276], [8.751, 1.072, 5.303], [10.463, 10.222, 17.578], [7.352, 8.357, 10.383], [1.012, 2.873, 9.859], [1.795, 6.364, 21.038], [7.066, 9.214, 24.268], [5.423, 7.522, 19.434], [8.816, 6.63, 23.169], [5.313, 1.378, 23.167], [3.585, 4.988, 20.599], [5.314, 6.628, 23.17], [4.805, 0.165, 13.224], [7.129, 4.87, 20.569], [8.423, 8.018, 17.282], [7.042, 10.346, 20.557], [4.978, 8.092, 17.41], [1.812, 0.009, 24.638], [8.828, 1.079, 20.818], [0.069, 5.222, 22.69], [1.8, 3.828, 20.711], [0.065, 9.217, 24.269], [1.814, 6.628, 23.174], [0.061, 10.471, 22.685], [5.346, 1.131, 20.988], [1.738, 1.154, 20.957], [3.562, 10.466, 22.683], [0.065, 3.965, 24.271], [7.066, 2.491, 22.879], [1.812, 2.815, 24.694], [5.304, 3.839, 20.82], [7.165, 9.88, 17.198], [7.146, 8.748, 15.437], [8.827, 6.344, 21.043], [8.816, 8.066, 24.696], [3.562, 1.222, 19.072], [5.314, 0.007, 24.64], [8.786, 7.612, 19.364], [0.066, 7.747, 22.879], [8.842, 9.076, 20.753], [6.97, 3.614, 18.961], [8.812, 0.008, 24.644], [3.502, 10.361, 20.542], [8.816, 1.379, 23.168], [3.565, 9.214, 24.267], [0.052, 10.34, 20.578], [1.814, 8.068, 24.697], [7.02, 8.938, 19.022], [10.495, 9.048, 18.79], [7.066, 10.464, 22.683], [3.564, 7.741, 22.882], [7.097, 6.389, 19.175], [0.044, 6.539, 19.162], [3.592, 6.581, 19.289], [5.287, 2.496, 19.218], [0.064, 2.499, 22.876], [1.989, 2.549, 19.088], [3.176, 9.203, 18.668], [7.065, 7.741, 22.88], [8.811, 5.257, 24.64], [1.782, 7.592, 19.374], [1.777, 9.096, 20.731], [6.811, 0.931, 18.796], [5.314, 2.815, 24.693], [3.561, 5.214, 22.687], [0.061, 5.004, 20.576], [5.358, 6.326, 21.077], [7.062, 5.215, 22.685], [3.564, 2.492, 22.88], [5.312, 5.256, 24.643], [3.563, 3.963, 24.27], [8.816, 2.816, 24.696], [1.812, 1.38, 23.165], [3.606, 3.755, 18.951], [5.315, 8.066, 24.694], [7.065, 3.963, 24.268], [1.814, 5.258, 24.65], [0.444, 0.949, 18.66], [4.954, 8.89, 14.306], [6.14, 2.685, 14.849], [2.399, 7.528, 17.194], [9.398, 7.498, 15.1], [8.737, 2.456, 18.706], [8.055, 7.455, 15.815], [1.002, 7.624, 15.374], [0.618, 5.395, 16.555], [8.207, 3.512, 13.607], [8.929, 0.278, 17.322], [0.296, 3.918, 18.717], [8.928, 3.838, 20.571], [3.52, 8.622, 17.247], [3.811, 1.87, 15.25], [1.579, 3.02, 16.948], [0.362, 3.999, 17.054], [5.158, 9.113, 20.64], [5.858, 0.479, 16.017], [5.214, 1.9, 15.821], [10.239, 2.58, 12.138], [0.661, 9.647, 16.295], [7.253, 10.103, 12.308], [2.262, 2.63, 13.936]]}, "structure_after_r2SCAN": {"cell_angstrom": [10.5, 10.5, 30.0], "elements": "Si O Si Si Si O O O O Si O O Si O O O O O Si O O Si O O Si Si O Si O Si O O O O Si O O Si O Si O O O Si Si O Si Si Si O Si O O O Si O O O O O O O O Si O O O O O Si O O O Hf Hf Hf Hf Hf Hf O Hf O Hf O O O O O Hf Hf O O O O Hf O O O Hf O O O O O Hf O O O O Hf Hf Hf Hf O O O O O O O O Hf O Hf O O O Hf O O O O Hf O O O O Hf O Hf O O Hf O O Gd O O O Gd P Gd O O O O O P O O P O O P O O O Gd", "tags": "111101100011101111100011001001100010010001111001001111000110010000110111121221211111212122211222211112121211212212112211112112211122112222221222111111111111111111111111", "positions_angstrom": [[9.756, 6.955, 11.968], [3.155, 10.043, 15.671], [7.205, 8.609, 11.945], [2.723, 7.962, 9.399], [8.864, 7.868, 6.462], [0.412, 3.954, 14.144], [2.28, 7.856, 10.944], [5.533, 2.681, 6.799], [7.373, 4.471, 6.159], [2.384, 2.802, 9.014], [3.296, 3.506, 12.194], [9.211, 3.96, 10.302], [4.275, 4.768, 11.948], [10.433, 10.126, 8.69], [5.248, 0.321, 10.715], [9.17, 1.389, 9.946], [9.696, 7.242, 10.335], [3.225, 1.633, 9.78], [8.247, 7.406, 9.526], [9.747, 3.645, 5.51], [7.304, 3.575, 8.603], [9.928, 2.061, 5.89], [5.62, 4.627, 12.884], [0.674, 7.314, 12.764], [4.35, 5.27, 8.919], [6.373, 3.944, 7.309], [3.369, 9.443, 9.37], [0.784, 9.171, 7.678], [3.167, 4.187, 8.8], [2.333, 7.309, 12.452], [9.607, 5.4, 12.329], [6.188, 0.344, 5.78], [8.029, 0.079, 7.626], [1.421, 7.861, 8.363], [9.698, 3.979, 13.1], [2.064, 2.247, 7.551], [4.922, 0.519, 8.133], [6.579, 3.394, 13.322], [10.311, 8.581, 6.541], [8.949, 4.845, 6.292], [3.718, 6.763, 8.998], [2.771, 8.177, 13.75], [8.555, 7.874, 12.527], [8.428, 4.601, 9.1], [4.177, 0.339, 9.537], [1.906, 10.106, 6.994], [2.13, 1.106, 6.418], [10.061, 2.63, 10.52], [5.07, 1.144, 6.633], [5.334, 5.141, 7.65], [5.909, 0.63, 12.168], [5.87, 8.046, 12.604], [5.015, 3.495, 16.98], [7.639, 5.908, 9.586], [7.746, 10.481, 6.02], [3.649, 1.097, 5.834], [9.071, 6.394, 5.786], [4.883, 4.976, 10.44], [9.389, 4.183, 16.586], [9.815, 1.931, 7.519], [0.899, 1.515, 5.419], [6.759, 7.506, 15.431], [9.45, 4.824, 7.849], [9.256, 0.728, 8.458], [8.181, 7.773, 7.946], [7.981, 8.925, 5.58], [3.302, 6.014, 12.418], [6.371, 2.188, 12.279], [8.751, 1.072, 5.303], [10.316, 11.127, 17.4], [7.303, 8.426, 10.316], [1.005, 2.863, 9.855], [1.576, 7.327, 20.851], [6.881, 10.18, 24.058], [5.225, 8.475, 19.241], [8.631, 7.596, 22.96], [5.128, 2.344, 22.957], [3.392, 5.939, 20.416], [5.129, 7.594, 22.961], [4.869, 0.258, 13.324], [6.928, 5.837, 20.376], [8.186, 8.882, 17.138], [6.864, 11.315, 20.372], [4.724, 8.89, 17.195], [1.628, 0.975, 24.428], [8.654, 2.038, 20.66], [-0.116, 6.187, 22.48], [1.606, 4.802, 20.533], [-0.12, 10.183, 24.059], [1.629, 7.594, 22.964], [-0.124, 11.437, 22.475], [5.183, 2.096, 20.802], [1.55, 2.114, 20.782], [3.377, 11.432, 22.473], [-0.12, 4.93, 24.061], [6.88, 3.457, 22.669], [1.627, 3.781, 24.485], [5.121, 4.807, 20.641], [7.021, 10.828, 17.077], [7.212, 9.906, 15.238], [8.639, 7.314, 20.853], [8.631, 9.032, 24.486], [3.39, 2.176, 18.918], [5.129, 0.973, 24.43], [8.599, 8.558, 19.197], [-0.12, 8.713, 22.669], [8.657, 10.044, 20.56], [6.773, 4.587, 18.775], [8.627, 0.973, 24.434], [3.303, 11.306, 20.343], [8.631, 2.345, 22.959], [3.38, 10.18, 24.058], [-0.133, 11.294, 20.383], [1.629, 9.034, 24.488], [6.828, 9.883, 18.867], [10.299, 9.964, 18.63], [6.881, 11.43, 22.474], [3.379, 8.706, 22.672], [6.898, 7.35, 18.997], [-0.155, 7.474, 18.961], [3.398, 7.561, 19.18], [5.106, 3.454, 19.042], [-0.121, 3.465, 22.666], [1.813, 3.479, 18.936], [2.949, 10.159, 18.378], [6.88, 8.707, 22.67], [8.626, 6.223, 24.431], [1.573, 8.544, 19.194], [1.606, 10.071, 20.522], [6.676, 1.906, 18.651], [5.13, 3.781, 24.483], [3.376, 6.18, 22.478], [-0.124, 5.955, 20.378], [5.19, 7.294, 20.888], [6.877, 6.181, 22.475], [3.378, 3.458, 22.67], [5.127, 6.222, 24.433], [3.378, 4.929, 24.061], [8.631, 3.781, 24.487], [1.627, 2.346, 22.955], [3.431, 4.703, 18.801], [5.13, 9.032, 24.484], [6.88, 4.929, 24.059], [1.629, 6.224, 24.44], [0.316, 1.837, 18.499], [4.98, 8.895, 14.351], [6.148, 2.963, 14.852], [2.16, 8.321, 17.117], [9.239, 8.251, 15.011], [8.568, 3.395, 18.562], [7.884, 8.495, 15.628], [0.9, 8.283, 15.222], [0.528, 6.17, 16.284], [8.159, 3.681, 13.501], [8.781, 1.205, 17.203], [0.109, 4.864, 18.532], [8.729, 4.819, 20.401], [3.269, 9.438, 17.024], [3.648, 2.579, 15.098], [1.438, 3.84, 16.888], [0.237, 4.818, 16.871], [4.936, 10.079, 20.412], [5.373, 1.148, 16.295], [4.974, 2.563, 15.798], [10.258, 2.665, 12.145], [0.468, 10.488, 16.12], [7.267, 10.217, 12.228], [2.04, 2.637, 13.637]]}, "run_times": ["melt and quench of 2 cells with the learned potential PET-MAD, 64 runs (168 atoms): 2,026 to 5,715 s each on 4 vCPUs (AMD EPYC, Intel Xeon).", "r²SCAN relaxation in VASP, 127 runs (168 atoms): 1,042 to 12,945 s each on 16 vCPUs (AMD EPYC, Intel Xeon).", "HSE06 single point in VASP, 4 runs (168 atoms): 2,112 to 3,821 s each on 16 vCPUs (AMD EPYC)."]}